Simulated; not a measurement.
{"formula": "CaHf15O31", "space_group": "P1", "property": "Bader charges", "method": {"name": "r²SCAN, with Bader's analysis of the density", "program": "our DFT code", "known_error": "In our tests on over 100 crystals, our DFT code's and VASP's mean charges of an element differed by 0.01 e in the median, and by about 0.3 e at most, in perchlorates, where our DFT code's match a calculation with all the electrons."}, "notes": ["Sites are numbered by element in the order of the structure's list, and are given only where an element's atoms differ by 0.05 e or more.", "A Bader charge is not an oxidation state: in a salt it's usually smaller, and in an alloy it also counts how the atoms share the space.", "Our own script averages the atoms' charges, and gives any maximum of the density on a bond between two like atoms of a non-metal or metalloid to those atoms.", "The values leave out spin–orbit coupling.", "The remaining notes are on the crystal's structure and ground state.", "The gap in r²SCAN is typically 20 to 30% too narrow, by our tests."], "structure": {"cell": {"a": 7.315, "b": 7.329, "c": 10.08, "alpha": 89.95, "beta": 89.8, "gamma": 88.29}, "sites": [["Ca", "1a", 0.001, 0.0005, 0.0015], ["Hf", "1a", 0.0046, 0.0034, 0.5029], ["Hf", "1a", 0.2135, 0.7297, 0.2317], ["Hf", "1a", 0.2194, 0.7238, 0.7353], ["Hf", "1a", 0.2451, 0.259, 0.2308], ["Hf", "1a", 0.2482, 0.2575, 0.738], ["Hf", "1a", 0.4645, 0.9795, 0.0048], ["Hf", "1a", 0.4688, 0.9739, 0.5008], ["Hf", "1a", 0.4933, 0.507, 0.4924], ["Hf", "1a", 0.4977, 0.5135, 0.0029], ["Hf", "1a", 0.7039, 0.2452, 0.7256], ["Hf", "1a", 0.7159, 0.2257, 0.2333], ["Hf", "1a", 0.7436, 0.7317, 0.7307], ["Hf", "1a", 0.7486, 0.7597, 0.233], ["Hf", "1a", 0.9639, 0.478, 0.0063], ["Hf", "1a", 0.9716, 0.4703, 0.4952], ["O", "1a", 0.0799, 0.2611, 0.8914], ["O", "1a", 0.0995, 0.2424, 0.4059], ["O", "1a", 0.2185, 0.477, 0.6013], ["O", "1a", 0.2281, 0.4875, 0.0935], ["O", "1a", 0.2331, 0.8787, 0.4065], ["O", "1a", 0.2466, 0.0006, 0.1441], ["O", "1a", 0.247, 1.0012, 0.6396], ["O", "1a", 0.2563, 0.8699, 0.8979], ["O", "1a", 0.3368, 0.4997, 0.332], ["O", "1a", 0.3542, 0.4969, 0.8299], ["O", "1a", 0.472, 0.7232, 0.6334], ["O", "1a", 0.4731, 0.7336, 0.137], ["O", "1a", 0.4762, 0.1353, 0.338], ["O", "1a", 0.4895, 0.257, 0.0986], ["O", "1a", 0.4878, 0.1397, 0.8371], ["O", "1a", 0.4926, 0.2529, 0.594], ["O", "1a", 0.5959, 0.7474, 0.4049], ["O", "1a", 0.6164, 0.7632, 0.9047], ["O", "1a", 0.7136, 0.9864, 0.1091], ["O", "1a", 0.7222, 0.9802, 0.6365], ["O", "1a", 0.7285, 0.3944, 0.8949], ["O", "1a", 0.7275, 0.384, 0.3998], ["O", "1a", 0.733, 0.5025, 0.1358], ["O", "1a", 0.7417, 0.4954, 0.6304], ["O", "1a", 0.8361, 0.999, 0.3455], ["O", "1a", 0.9658, 0.2226, 0.6389], ["O", "1a", 0.9754, 0.6582, 0.8412], ["O", "1a", 0.9762, 0.2538, 0.1487], ["O", "1a", 0.9784, 0.6364, 0.3401], ["O", "1a", 0.9869, 0.7377, 0.1091], ["O", "1a", 0.9883, 0.7494, 0.6005]], "relaxed_in": "r²SCAN", "starting_structure": "a calculated one from the Open Quantum Materials Database"}, "values": {"mean_charges_e": {"Ca": 1.58, "Hf": 2.73, "O": -1.37}, "charges_of_unlike_sites_e": {"Hf1": 2.73, "Hf2": 2.74, "Hf3": 2.72, "Hf4": 2.74, "Hf5": 2.72, "Hf6": 2.72, "Hf7": 2.73, "Hf8": 2.73, "Hf9": 2.74, "Hf10": 2.69, "Hf11": 2.74, "Hf12": 2.69, "Hf13": 2.75, "Hf14": 2.75, "Hf15": 2.73}, "mean_basin_volumes_Å3": {"Ca": 11.9, "Hf": 10.0, "O": 12.2}}, "ground_state": {"method": "r²SCAN", "program": "our DFT code", "energy_above_hull_meV_per_atom": 62, "magnetic_order": "none"}, "run_times": {"this_property": ["Our DFT code, r²SCAN single point with Bader charges (47 atoms, 72 k-points): 2.6 min on 16 vCPUs (Intel Xeon)."]}}